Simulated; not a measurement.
{"material": "amorphous SiO₂/largely crystalline HfO₂ with an oxide layer of 50% Ca and 50% Y", "family": "dipole layers between amorphous silica and largely crystalline hafnia", "design": {"dopant": "Ca", "codopant": "Y", "share": 50}, "added_cations_1e14_per_cm2": {"Ca": 3.63, "Y": 3.63}, "method": "Learned potentials made this structure. NEP89 quenched the two films, and PET-MAD relaxed them, and then, with every mass set to 25 u, melted the middle of the stack at 5000 K, held it at 3200 K for 4.5 ps, cooled it to 1400 K in 9 ps and then to 100 K, and relaxed it. r²SCAN at 500 eV (PAW, Γ point, dipole correction) then relaxed it for up to 12 steps, towards 0.12 eV/Å. Atoms tagged 0 stayed where the potentials put them, and those tagged 2 moved as one body. The undoped stacks' and crystalline oxides' values were calculated beforehand in the DFT code, with the same PAW files. A threshold shift is the vacuum step of a blank, which is the same stack with a layer of HfO₂, less this stack's.", "check_against_measurements": "This method missed its check: for six elements, differences between mean shifts were 0.32 V off, where 0.25 was allowed and predicting no change gives 0.44. That supports a large change's direction, and not its size. The other quantities are unchecked. No measured shift was compared for Ca. Measured with Y alone, in other stacks: −0.14 V for 0.1 nm of its oxide, and −0.22 V for 0.7 nm (Zheng et al., IEEE Transactions on Electron Devices, 2022).", "limits": "There is no silicon channel, gate metal or fixed charge, and the layer was put at the interface by hand. The potentials have no explicit long-range electrostatics. PET-MAD's energies favour large dipoles more than r²SCAN's do, so it probably exaggerates differences between layers. The slab's free faces can set its gap. The melt's height is fixed by an assumed volume for each oxide, which the added thickness mostly repeats.", "note": "This is one small glass. Its step scatters from glass to glass by 0.6 to 1.2 V, depending on the layer, so only the mean of many is a prediction. A state's shares are as the DFT code divides it among the atoms, and another division would give other shares.", "zero_of_the_shifts": "The blank only adds HfO₂ to HfO₂, which should shift nothing, yet its vacuum step lies 0.26 ± 0.05 V from that of the stack with no layer, for an unknown cause. So the zero of these shifts is unsure by about that much, and those from the blank were mostly more negative than the measured ones.", "threshold_shift_of_all_cells_V": {"mean": -0.735, "standard_error": 0.08, "cells": 128, "mean_from_the_stack_with_no_layer": -0.47}, "r2SCAN": {"vacuum_step_hafnia_less_silica_eV": -0.33, "slab_gap_eV": 4.34, "highest_filled_state_shares": {"Si": 0.0, "O": 0.93, "Hf": 0.03, "Y": 0.01, "Ca": 0.03}, "lowest_empty_state_shares": {"Si": 0.12, "O": 0.65, "Hf": 0.09, "Y": 0.1, "Ca": 0.04}, "threshold_shift_V": -1.089, "largest_force_left_eV_per_angstrom": 0.098, "dopants": {"Ca": {"effective_coordination_number": 4.42, "oxygen_bond_angstrom": 2.297, "share_of_its_oxygens_on_Si": 0.6, "share_of_its_oxygens_on_Hf": 0.47}, "Y": {"effective_coordination_number": 5.14, "oxygen_bond_angstrom": 2.255, "share_of_its_oxygens_on_Si": 0.3, "share_of_its_oxygens_on_Hf": 0.7}}, "Si_O_Si_bridges": 43, "oxygens_on_one_Si": 10, "O_O_bonds": 0}, "structure_from_the_learned_potentials": {"cell_angstrom": [10.5, 10.5, 29.0], "elements": "Si O O Si Si Si Si O O Si Si O Si O O O O O O Si O O Si O O O O Si O Si O Si O O O O O O Si O O O Si O Si O Si Si O Si O Si Si O O Si O O O O O O O Si O Si O O O O O O O O O Hf Hf Hf O O O Hf O Hf O Hf O Hf Hf Hf O O O Hf O O Hf Hf O O Hf Hf O O O Hf O O Hf O O Hf O O O O O Hf Hf O O Hf O O Hf O O Hf Hf O O O O O O O O O O O Hf O O O O Y O Y O Y O O Ca O Ca O O Ca O Y O Ca", "tags": "000110000011010101110110011001011111011101001111100011011110010010101010121212222212222122112112112121211122111211212122112212222111211211211122111111111111111111", "positions_angstrom": [[0.76, 0.581, 5.961], [4.452, 4.374, 8.127], [8.65, 3.185, 6.85], [3.054, 3.087, 13.675], [9.77, 4.948, 10.531], [4.683, 7.5, 6.66], [5.706, 1.906, 6.053], [0.191, 9.733, 6.667], [2.17, 0.05, 5.308], [8.631, 1.666, 6.261], [6.113, 7.023, 10.641], [4.521, 7.043, 10.35], [9.533, 9.768, 7.81], [0.092, 5.441, 13.819], [4.379, 6.017, 6.047], [0.505, 4.378, 11.461], [1.183, 1.844, 6.886], [1.125, 0.648, 11.297], [8.448, 4.557, 11.37], [8.061, 0.231, 12.897], [5.341, 3.475, 5.789], [5.643, 10.157, 9.531], [6.974, 4.391, 12.036], [3.704, 10.429, 7.563], [3.813, 7.754, 8.016], [4.173, 9.8, 11.692], [10.153, 6.54, 10.349], [9.352, 4.511, 7.454], [2.787, 3.875, 6.15], [1.193, 5.274, 12.652], [4.206, 8.718, 5.67], [9.886, 6.18, 15.179], [10.148, 9.971, 9.301], [5.513, 8.708, 15.948], [8.027, 9.512, 13.978], [6.528, 0.385, 12.196], [7.197, 1.58, 5.51], [8.317, 6.296, 14.864], [3.176, 4.402, 9.148], [6.339, 5.907, 11.806], [8.646, 0.603, 7.503], [3.686, 4.101, 10.63], [1.56, 3.396, 7.097], [2.054, 3.38, 8.643], [3.23, 7.25, 9.404], [6.939, 3.949, 13.558], [0.824, 7.522, 10.938], [4.561, 2.793, 10.964], [1.992, 8.13, 9.96], [7.62, 7.162, 7.809], [9.89, 1.242, 5.268], [4.726, 0.668, 8.593], [5.666, 9.873, 11.176], [1.82, 2.088, 13.86], [8.622, 8.436, 7.806], [10.384, 10.25, 10.895], [7.049, 6.816, 9.322], [4.221, 1.688, 9.82], [6.094, 3.271, 11.166], [9.582, 4.357, 9.05], [0.354, 4.46, 6.818], [0.127, 8.786, 11.622], [4.675, 0.869, 5.333], [4.265, 4.461, 6.502], [8.999, 0.236, 11.588], [3.661, 10.243, 5.938], [2.479, 5.84, 9.159], [8.454, 5.859, 7.225], [1.645, 6.704, 12.076], [5.608, 1.663, 7.67], [8.398, 1.484, 13.887], [6.298, 7.531, 6.922], [2.501, 4.549, 13.236], [6.538, 1.552, 23.73], [5.927, 5.215, 16.486], [5.1, 1.551, 22.204], [3.946, 10.005, 16.113], [10.356, 5.046, 22.2], [6.212, 10.3, 21.918], [8.983, 5.045, 23.668], [3.686, 6.806, 21.725], [10.35, 1.55, 22.201], [2.138, 6.24, 17.086], [5.098, 8.552, 22.21], [3.684, 10.304, 21.722], [7.685, 10.299, 23.302], [8.944, 3.29, 21.717], [3.452, 6.882, 19.625], [7.688, 6.798, 23.303], [7.689, 3.295, 23.3], [10.178, 1.48, 19.986], [2.639, 0.428, 17.511], [3.727, 8.556, 23.682], [0.795, 4.94, 18.106], [7.659, 1.478, 19.569], [8.938, 6.8, 21.718], [3.522, 10.442, 19.438], [9.09, 10.316, 19.494], [1.286, 8.551, 23.729], [10.199, 4.977, 20.027], [2.435, 6.8, 23.307], [8.782, 3.252, 19.604], [6.221, 3.299, 21.909], [7.827, 9.87, 17.968], [0.061, 10.078, 18.048], [3.398, 3.315, 19.586], [0.972, 3.298, 21.909], [6.544, 5.046, 23.73], [0.92, 1.502, 17.963], [10.293, 1.462, 16.19], [4.845, 1.579, 20.002], [2.437, 3.298, 23.304], [4.819, 8.604, 20.046], [2.45, 8.53, 18.947], [0.964, 6.8, 21.916], [4.863, 5.028, 20.134], [0.962, 10.301, 21.916], [8.993, 6.647, 19.643], [2.433, 10.302, 23.306], [8.979, 8.55, 23.673], [6.784, 1.509, 16.282], [6.199, 1.765, 18.216], [3.728, 1.551, 23.679], [3.694, 3.297, 21.721], [6.236, 5.161, 18.57], [6.213, 6.801, 21.919], [1.292, 5.048, 23.73], [10.349, 8.551, 22.202], [5.104, 5.048, 22.206], [10.428, 6.825, 18.254], [7.421, 3.504, 18.023], [9.681, 8.52, 20.155], [8.935, 10.301, 21.716], [2.338, 5.142, 19.597], [4.834, 3.399, 18.117], [6.539, 8.55, 23.732], [2.293, 1.593, 19.703], [7.454, 6.871, 18.391], [1.286, 1.554, 23.731], [7.697, 4.985, 20.014], [1.219, 8.121, 17.185], [2.222, 3.411, 17.683], [3.732, 5.049, 23.674], [8.978, 1.545, 23.675], [4.694, 6.618, 18.144], [6.073, 8.486, 18.042], [6.463, 8.439, 11.378], [2.633, 0.215, 12.783], [4.068, 3.36, 14.873], [8.556, 0.192, 15.966], [10.199, 3.214, 18.191], [10.5, 7.598, 15.629], [5.87, 1.935, 14.174], [5.016, 10.489, 17.984], [7.676, 4.26, 15.757], [10.103, 4.906, 16.206], [4.098, 0.466, 14.464], [10.312, 2.793, 14.456], [2.462, 8.806, 15.786], [3.83, 4.802, 16.53], [3.948, 2.314, 12.432], [6.734, 7.67, 14.28]]}, "structure_after_r2SCAN": {"cell_angstrom": [10.5, 10.5, 29.0], "elements": "Si O O Si Si Si Si O O Si Si O Si O O O O O O Si O O Si O O O O Si O Si O Si O O O O O O Si O O O Si O Si O Si Si O Si O Si Si O O Si O O O O O O O Si O Si O O O O O O O O O Hf Hf Hf O O O Hf O Hf O Hf O Hf Hf Hf O O O Hf O O Hf Hf O O Hf Hf O O O Hf O O Hf O O Hf O O O O O Hf Hf O O Hf O O Hf O O Hf Hf O O O O O O O O O O O Hf O O O O Y O Y O Y O O Ca O Ca O O Ca O Y O Ca", "tags": "000110000011010101110110011001011111011101001111100011011110010010101010121212222212222122112112112121211122111211212122112212222111211211211122111111111111111111", "positions_angstrom": [[0.76, 0.581, 5.961], [4.452, 4.374, 8.127], [8.65, 3.185, 6.85], [3.003, 2.904, 13.519], [9.789, 4.929, 10.534], [4.683, 7.5, 6.66], [5.706, 1.906, 6.053], [0.191, 9.733, 6.667], [2.17, 0.05, 5.308], [8.631, 1.666, 6.261], [6.052, 6.908, 10.591], [4.466, 6.876, 10.292], [9.533, 9.768, 7.81], [0.053, 5.422, 13.603], [4.379, 6.017, 6.047], [0.588, 4.34, 11.339], [1.183, 1.844, 6.886], [0.795, 0.806, 11.305], [8.482, 4.468, 11.364], [7.883, -0.019, 12.733], [5.341, 3.475, 5.789], [5.611, 10.106, 9.479], [6.96, 4.244, 11.903], [3.704, 10.429, 7.563], [3.813, 7.754, 8.016], [3.956, 9.692, 11.484], [10.132, 6.555, 10.441], [9.352, 4.511, 7.454], [2.787, 3.875, 6.15], [1.247, 5.204, 12.568], [4.206, 8.718, 5.67], [9.649, 5.984, 14.89], [10.2, 9.874, 9.269], [5.195, 8.325, 15.599], [7.82, 9.25, 13.786], [6.342, 0.259, 12.101], [7.197, 1.58, 5.51], [8.107, 6.005, 14.464], [3.166, 4.406, 9.135], [6.329, 5.784, 11.735], [8.646, 0.603, 7.503], [3.672, 4.099, 10.611], [1.56, 3.396, 7.097], [2.054, 3.38, 8.643], [3.19, 7.206, 9.361], [6.81, 3.648, 13.355], [0.87, 7.497, 10.962], [4.554, 2.772, 10.873], [1.963, 8.096, 9.903], [7.62, 7.162, 7.809], [9.89, 1.242, 5.268], [4.726, 0.668, 8.593], [5.486, 9.759, 11.096], [1.732, 1.953, 13.595], [8.622, 8.436, 7.806], [10.27, 10.198, 10.856], [7.037, 6.782, 9.303], [4.156, 1.668, 9.758], [6.106, 3.229, 10.898], [9.582, 4.357, 9.05], [0.354, 4.46, 6.818], [0.337, 8.84, 11.678], [4.675, 0.869, 5.333], [4.265, 4.461, 6.502], [8.747, -0.168, 11.377], [3.661, 10.243, 5.938], [2.424, 5.82, 9.067], [8.454, 5.859, 7.225], [1.757, 6.637, 12.014], [5.608, 1.663, 7.67], [8.331, 1.221, 13.659], [6.298, 7.531, 6.922], [2.5, 4.444, 13.236], [6.26, 1.183, 23.372], [5.725, 4.946, 16.181], [4.822, 1.182, 21.846], [3.672, 9.65, 15.792], [10.078, 4.677, 21.842], [5.934, 9.931, 21.56], [8.705, 4.676, 23.31], [3.409, 6.437, 21.367], [10.072, 1.181, 21.844], [1.863, 5.962, 16.729], [4.82, 8.183, 21.852], [3.407, 9.935, 21.364], [7.408, 9.93, 22.944], [8.667, 2.922, 21.359], [3.173, 6.54, 19.292], [7.41, 6.43, 22.945], [7.411, 2.927, 22.942], [9.926, 1.124, 19.607], [2.346, 0.016, 17.202], [3.449, 8.187, 23.324], [0.542, 4.616, 17.756], [7.414, 1.116, 19.202], [8.66, 6.432, 21.36], [3.269, 10.088, 19.11], [8.822, 9.951, 19.152], [1.008, 8.182, 23.372], [9.945, 4.619, 19.66], [2.158, 6.432, 22.949], [8.532, 2.9, 19.246], [5.943, 2.93, 21.551], [7.568, 9.457, 17.655], [-0.272, 9.762, 17.628], [3.155, 2.964, 19.233], [0.694, 2.929, 21.551], [6.266, 4.678, 23.372], [0.686, 1.196, 17.64], [10.224, 1.142, 15.81], [4.594, 1.218, 19.646], [2.159, 2.929, 22.946], [4.55, 8.242, 19.685], [2.159, 8.194, 18.648], [0.687, 6.431, 21.558], [4.593, 4.663, 19.786], [0.685, 9.933, 21.558], [8.746, 6.302, 19.295], [2.155, 9.933, 22.948], [8.701, 8.182, 23.315], [6.647, 1.088, 16.006], [5.953, 1.411, 17.868], [3.45, 1.182, 23.321], [3.416, 2.928, 21.363], [5.991, 4.81, 18.259], [5.935, 6.432, 21.561], [1.014, 4.679, 23.372], [10.072, 8.182, 21.844], [4.827, 4.679, 21.848], [10.193, 6.499, 17.928], [7.161, 3.16, 17.692], [9.449, 8.166, 19.797], [8.657, 9.932, 21.358], [2.089, 4.797, 19.224], [4.591, 3.053, 17.769], [6.261, 8.181, 23.375], [2.05, 1.245, 19.365], [7.191, 6.529, 18.08], [1.008, 1.185, 23.373], [7.452, 4.627, 19.678], [0.955, 7.849, 16.879], [1.96, 3.063, 17.348], [3.454, 4.68, 23.317], [8.701, 1.176, 23.317], [4.414, 6.258, 17.814], [5.802, 8.12, 17.683], [6.282, 8.327, 11.357], [2.344, -0.023, 12.624], [3.982, 3.03, 14.757], [8.497, -0.194, 15.74], [9.922, 2.889, 17.805], [10.109, 7.44, 15.405], [5.707, 1.638, 14.016], [4.745, 10.133, 17.629], [7.502, 4.016, 15.496], [9.851, 4.66, 15.864], [3.852, 0.204, 14.207], [10.168, 2.544, 14.156], [2.155, 8.506, 15.393], [3.613, 4.58, 16.245], [3.972, 2.25, 12.307], [6.506, 7.396, 13.96]]}, "run_times": ["melt and quench of 2 cells with the learned potential PET-MAD, 64 runs (162 atoms): 2,284 to 5,014 s each on 4 vCPUs (AMD EPYC, Intel Xeon).", "r²SCAN relaxation, 128 runs (162 atoms): 101 to 951 s each on 16 vCPUs (AMD EPYC, Intel Xeon).", "HSE06 single point, 4 runs (162 atoms): 421 to 576 s each on 16 vCPUs (AMD EPYC)."]}